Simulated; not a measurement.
{"material": "TiC on α-Ga₂O₃(0001)", "family": "contacts to zinc oxide and gallium oxide", "design": {"semiconductor": "alpha-Ga2O3", "face": "(0001)", "contact": "TiC"}, "name": "TiC on α-Ga₂O₃(0001)", "semiconductor": "alpha-Ga2O3", "semiconductor_face": "(0001)", "contact": "TiC", "contact_structure": "rock salt", "contact_space_group": "Fm-3m", "spin": "none, so any magnetic order is left out", "terminating_element": null, "segregated_element": null, "method": "Periodic cells of alternating semiconductor and contact, each with two interfaces and its own orientation of the contact, which takes the strain. The learned potential PET-MAD chose each cell's endings and arrangement. Our DFT code then relaxed all but the semiconductor's middle in r²SCAN (PAW, 480 eV). A barrier joins r²SCAN's Fermi level to the bulk's HSE06 band edges through the electrostatic potential in that middle, with spin–orbit coupling in the valence edge. It and the interface energy are means of the cell's two interfaces. The interface energy is against the bulk semiconductor and the strained contact, whose strain energy is the learned potential's, at the chemical potentials given, which are in the middle of any range that is left free, and against the pure element for any added atoms. That with no reservoir has each cell at the potentials that favour it least, of those that the two crystals allow. A relaxation has settled once its forces are under 0.12 eV/Å and the next step promises under 0.03 eV, or once they are under 0.35 eV/Å and two steps have gained under 0.03 eV.", "check_against_measurements": {"summary": "This method failed its comparison with measurements on such contacts. Against published electron barriers of 28 contacts on ZnO and β-Ga₂O₃, it was 0.57 eV off (root mean square), and 0.28 eV too low on average. The difference between two contacts was 0.75 eV off, which is worse than the 0.25 eV of predicting none, as it makes barriers vary with the metal far more than measured ones do. Compounds and interface energies are unchecked. That comparison came before the search was made to favour stoichiometric faces, and a rerun of most of its cases was still worse than predicting none. The calculated gaps of ZnO and β-Ga₂O₃ are only 2.50 and 4.19 eV, against a measured 3.35 (as quoted in Allen's thesis, University of Canterbury, 2008) and 4.88 (as quoted by Mock et al., Physical Review B 96, 245205, 2017), so hole barriers are probably too low. So these values are this method's, and aren't known to be a real contact's.", "properties": {}}, "notes": ["every interface is clean and at 0 K; the search lets the outer 3 to 4 Å of each crystal mix, which for a reactive metal can take up most or all of the contact, as that may be only 11 Å thick", "the search is short and can miss the lowest arrangement, and the barriers have no image lowering or band bending", "the k-mesh is shifted to leave out the zone's centre, so states at a band's very edge aren't sampled; a negative barrier means that the Fermi level lies in the band, and its size is rough", "VASP supplied the band edges' small steps from the k-mesh to the true extrema, and the spin–orbit shift", "in choosing the cells, any more or less O than a stoichiometric face has was priced at whichever end of the semiconductor's range of chemical potentials favours it least"], "caution": "Some of these results are doubtful; see the notes after them.", "electron_barrier_eV": -0.12, "hole_barrier_eV": 4.75, "hse06_band_gap_eV": 4.62, "interface_energy_J_per_m2": -2.88, "interface_energy_with_no_reservoir_J_per_m2": 0.43, "values_are": "means over the cells", "cells_without_a_result": 0, "barrier_standard_error_eV": 0.31, "barrier_standard_error_is": "from the difference between a cell's two interfaces", "chemical_potentials_against_the_elements_eV": {"Ga": -2.59, "O": -1.72, "Ti": -1.04, "C": -1.04}, "cells": [{"contact_face": "(111)", "contact_strains_percent": [-6.0, -6.0], "area_angstrom2": 43.0, "formula": "C30Ga36O60Ti36", "electron_barrier_eV": -0.53, "hole_barrier_eV": 5.16, "interface_energy_J_per_m2": -2.96, "rough_electron_barriers_at_the_semiconductors_upper_and_lower_faces_from_the_field_in_its_middle_eV": [-0.42, -0.64], "k_mesh": [6, 4, 1], "largest_force_eV_per_angstrom": 0.074, "relaxation_settled": true, "thickest_mixed_layer_angstrom": 0.0, "contact_atoms": 66, "contact_atoms_over_3.6_angstrom_from_the_semiconductors": 42, "structure_from_the_learned_potential": {"lattice_angstrom": [[4.984, 0.0, 0.0], [0.0, 8.633, 0.0], [1.662, 0.008, 36.011]], "species": ["Ti", "Ti", "Ti", "Ti", "Ti", "Ti", "C", "C", "C", "C", "C", "C", "Ti", "Ti", "Ti", "Ti", "Ti", "Ti", "O", "O", "O", "O", "O", "O", "Ga", "Ga", "Ga", "Ga", "O", "O", "O", "O", "O", "O", "Ga", "Ga", "Ga", "Ga", "O", "O", "O", "O", "O", "O", "Ga", "Ga", "Ga", "Ga", "O", "O", "O", "O", "O", "O", "Ga", "Ga", "Ga", "Ga", "O", "O", "O", "O", "O", "O", "Ga", "Ga", "Ga", "Ga", "O", "O", "O", "O", "O", "O", "Ga", "Ga", "Ga", "Ga", "O", "O", "O", "O", "O", "O", "Ga", "Ga", "Ga", "Ga", "O", "O", "O", "O", "O", "O", "Ga", "Ga", "Ga", "Ga", "O", "O", "O", "O", "O", "O", "Ga", "Ga", "Ga", "Ga", "O", "O", "O", "O", "O", "O", "Ti", "Ti", "Ti", "Ti", "Ti", "Ti", "C", "C", "C", "C", "C", "C", "Ti", "Ti", "Ti", "Ti", "Ti", "Ti", "C", "C", "C", "C", "C", "C", "Ti", "Ti", "Ti", "Ti", "Ti", "Ti", "C", "C", "C", "C", "C", "C", "Ti", "Ti", "Ti", "Ti", "Ti", "Ti", "C", "C", "C", "C", "C", "C"], "cartesian_positions_angstrom": [[1.663, 8.632, -13.017], [4.155, 4.316, -13.017], [1.665, 5.754, -13.016], [4.157, 1.437, -13.016], [4.157, 7.195, -13.016], [1.664, 2.879, -13.016], [2.496, 7.194, -11.684], [0.004, 2.878, -11.684], [0.004, 5.755, -11.665], [2.496, 1.439, -11.665], [0.004, 8.633, -11.653], [2.496, 4.316, -11.653], [0.85, 7.186, -10.507], [3.342, 2.869, -10.507], [3.326, 5.778, -10.506], [3.306, 8.626, -10.506], [0.834, 1.461, -10.506], [0.814, 4.31, -10.506], [1.625, 0.108, -9.117], [4.117, 4.425, -9.117], [4.08, 1.351, -9.116], [1.587, 5.668, -9.116], [4.27, 7.171, -9.115], [1.778, 2.855, -9.115], [0.001, 0.002, -7.987], [2.493, 4.318, -7.986], [0.001, 5.757, -7.686], [2.494, 1.44, -7.686], [3.441, 0.018, -6.784], [0.757, 7.287, -6.783], [3.25, 2.971, -6.784], [0.949, 4.336, -6.783], [0.79, 1.329, -6.783], [3.282, 5.646, -6.783], [0.001, 2.878, -5.924], [2.492, 7.194, -5.924], [4.984, -0.0, -5.23], [2.493, 4.316, -5.23], [1.748, 8.505, -4.527], [4.221, 1.577, -4.527], [1.509, 2.867, -4.526], [4.241, 4.189, -4.528], [1.729, 5.892, -4.527], [4.001, 7.183, -4.527], [2.492, 1.439, -3.657], [0.0, 5.755, -3.657], [0.0, 2.878, -3.064], [2.492, 7.194, -3.064], [0.757, 4.445, -2.24], [3.249, 2.75, -2.24], [0.979, 1.439, -2.24], [3.249, 0.128, -2.24], [0.757, 7.066, -2.24], [3.471, 5.755, -2.24], [2.492, 4.316, -1.417], [0.0, 0.0, -1.417], [2.492, 1.439, -0.823], [0.0, 5.755, -0.823], [4.228, 1.311, 0.0], [1.736, 3.006, 0.0], [4.005, 4.316, 0.0], [1.736, 5.627, 0.0], [4.228, 7.322, 0.0], [1.513, 8.633, 0.0], [0.0, 2.878, 0.823], [2.492, 7.194, 0.823], [2.492, 4.316, 1.417], [4.984, 8.633, 1.417], [3.249, 5.884, 2.24], [0.757, 4.188, 2.24], [3.471, 2.878, 2.24], [0.757, 1.567, 2.24], [3.249, 8.505, 2.24], [0.979, 7.194, 2.24], [0.0, 5.755, 3.064], [2.492, 1.439, 3.064], [0.0, 2.878, 3.657], [2.492, 7.194, 3.657], [1.726, 2.747, 4.527], [4.235, 4.438, 4.528], [1.517, 5.765, 4.527], [4.218, 7.064, 4.527], [1.743, 0.122, 4.528], [4.01, 1.448, 4.527], [2.492, 4.317, 5.293], [4.984, 8.633, 5.294], [0.0, 5.756, 5.892], [2.493, 1.44, 5.892], [0.985, 4.33, 6.777], [3.477, 0.014, 6.778], [3.236, 3.005, 6.777], [3.259, 5.616, 6.779], [0.745, 7.321, 6.777], [0.767, 1.3, 6.779], [2.493, 7.194, 7.466], [4.985, 2.878, 7.466], [4.986, 8.633, 8.161], [2.493, 4.316, 8.162], [1.738, 8.54, 9.032], [4.229, 4.224, 9.033], [4.041, 7.178, 9.036], [4.199, 1.549, 9.033], [1.707, 5.866, 9.033], [1.549, 2.861, 9.035], [2.495, 1.439, 9.922], [0.002, 5.756, 9.922], [2.495, 7.194, 10.227], [0.003, 2.878, 10.227], [0.871, 7.087, 11.366], [3.363, 2.77, 11.366], [0.907, 1.526, 11.367], [3.399, 5.842, 11.367], [3.213, 0.021, 11.367], [0.721, 4.338, 11.367], [4.139, 4.331, 12.748], [1.647, 0.014, 12.748], [4.172, 7.206, 12.748], [1.68, 2.889, 12.748], [1.662, 5.739, 12.748], [4.154, 1.422, 12.748], [0.003, 2.879, 13.898], [2.495, 7.195, 13.898], [2.494, 1.44, 13.91], [0.002, 5.756, 13.91], [2.494, 4.317, 13.927], [0.002, 0.001, 13.927], [3.324, 5.758, 15.26], [0.831, 1.442, 15.26], [3.326, 2.88, 15.26], [0.834, 7.196, 15.26], [3.324, 8.634, 15.26], [0.832, 4.317, 15.26], [1.663, 0.001, 16.536], [4.156, 7.196, 16.537], [1.664, 2.879, 16.537], [4.156, 1.439, 16.536], [1.664, 5.756, 16.536], [4.155, 4.318, 16.536], [0.002, 2.881, 17.834], [2.494, 1.442, 17.834], [0.002, 5.759, 17.834], [2.494, 4.32, 17.834], [0.002, 0.004, 17.834], [2.495, 7.198, 17.834], [0.833, 1.442, 19.127], [3.325, 0.003, 19.127], [0.833, 4.32, 19.127], [3.326, 2.881, 19.127], [0.833, 7.197, 19.127], [3.325, 5.758, 19.127], [4.156, 4.322, 20.423], [1.664, 2.883, 20.423], [4.156, 7.2, 20.423], [1.664, 5.761, 20.423], [4.156, 1.444, 20.423], [1.664, 0.006, 20.423], [0.004, 2.882, 21.718], [2.495, 1.445, 21.718], [0.003, 5.761, 21.718], [2.495, 4.321, 21.718], [0.002, 0.004, 21.718], [2.496, 7.199, 21.718]]}, "structure_relaxed_in_r2scan": {"lattice_angstrom": [[4.984, 0.0, 0.0], [0.0, 8.633, 0.0], [1.678, 0.002, 35.924]], "species": ["Ti", "Ti", "Ti", "Ti", "Ti", "Ti", "C", "C", "C", "C", "C", "C", "Ti", "Ti", "Ti", "Ti", "Ti", "Ti", "O", "O", "O", "O", "O", "O", "Ga", "Ga", "Ga", "Ga", "O", "O", "O", "O", "O", "O", "Ga", "Ga", "Ga", "Ga", "O", "O", "O", "O", "O", "O", "Ga", "Ga", "Ga", "Ga", "O", "O", "O", "O", "O", "O", "Ga", "Ga", "Ga", "Ga", "O", "O", "O", "O", "O", "O", "Ga", "Ga", "Ga", "Ga", "O", "O", "O", "O", "O", "O", "Ga", "Ga", "Ga", "Ga", "O", "O", "O", "O", "O", "O", "Ga", "Ga", "Ga", "Ga", "O", "O", "O", "O", "O", "O", "Ga", "Ga", "Ga", "Ga", "O", "O", "O", "O", "O", "O", "Ga", "Ga", "Ga", "Ga", "O", "O", "O", "O", "O", "O", "Ti", "Ti", "Ti", "Ti", "Ti", "Ti", "C", "C", "C", "C", "C", "C", "Ti", "Ti", "Ti", "Ti", "Ti", "Ti", "C", "C", "C", "C", "C", "C", "Ti", "Ti", "Ti", "Ti", "Ti", "Ti", "C", "C", "C", "C", "C", "C", "Ti", "Ti", "Ti", "Ti", "Ti", "Ti", "C", "C", "C", "C", "C", "C"], "cartesian_positions_angstrom": [[1.656, 8.633, -12.99], [4.149, 4.316, -12.99], [1.66, 5.754, -12.991], [4.152, 1.438, -12.991], [4.151, 7.196, -12.99], [1.658, 2.88, -12.99], [2.488, 7.194, -11.663], [-0.004, 2.878, -11.663], [-0.004, 5.756, -11.644], [2.488, 1.439, -11.644], [-0.004, 8.633, -11.634], [2.488, 4.317, -11.634], [0.847, 7.183, -10.489], [3.339, 2.866, -10.489], [3.317, 5.775, -10.488], [3.302, 8.625, -10.488], [0.825, 1.459, -10.488], [0.81, 4.308, -10.488], [1.629, 0.128, -9.077], [4.122, 4.444, -9.077], [4.069, 1.343, -9.078], [1.577, 5.66, -9.078], [4.286, 7.163, -9.077], [1.794, 2.846, -9.077], [0.004, -0.0, -7.989], [2.496, 4.316, -7.989], [0.003, 5.755, -7.705], [2.495, 1.439, -7.705], [3.448, 0.022, -6.749], [0.753, 7.289, -6.749], [3.245, 2.973, -6.749], [0.956, 4.338, -6.75], [0.791, 1.321, -6.749], [3.284, 5.638, -6.749], [0.002, 2.878, -5.931], [2.495, 7.194, -5.931], [4.986, 0.0, -5.251], [2.493, 4.317, -5.25], [1.741, 8.501, -4.494], [4.229, 1.573, -4.493], [1.509, 2.876, -4.494], [4.233, 4.185, -4.494], [1.737, 5.89, -4.493], [4.002, 7.192, -4.494], [2.492, 1.439, -3.657], [0.0, 5.755, -3.657], [0.0, 2.878, -3.064], [2.492, 7.194, -3.064], [0.757, 4.445, -2.24], [3.249, 2.75, -2.24], [0.979, 1.439, -2.24], [3.249, 0.128, -2.24], [0.757, 7.066, -2.24], [3.471, 5.755, -2.24], [2.492, 4.316, -1.417], [0.0, 0.0, -1.417], [2.492, 1.439, -0.823], [0.0, 5.755, -0.823], [4.228, 1.311, 0.0], [1.736, 3.006, 0.0], [4.005, 4.316, 0.0], [1.736, 5.627, 0.0], [4.228, 7.322, 0.0], [1.513, 8.633, 0.0], [0.0, 2.878, 0.823], [2.492, 7.194, 0.823], [2.492, 4.316, 1.417], [4.984, 8.633, 1.417], [3.249, 5.884, 2.24], [0.757, 4.188, 2.24], [3.471, 2.878, 2.24], [0.757, 1.567, 2.24], [3.249, 8.505, 2.24], [0.979, 7.194, 2.24], [0.0, 5.755, 3.064], [2.492, 1.439, 3.064], [0.0, 2.878, 3.657], [2.492, 7.194, 3.657], [1.732, 2.748, 4.5], [4.23, 4.443, 4.499], [1.513, 5.759, 4.499], [4.224, 7.065, 4.5], [1.738, 0.127, 4.499], [4.005, 1.442, 4.499], [2.492, 4.317, 5.312], [4.984, 8.634, 5.312], [-0.001, 5.756, 5.907], [2.491, 1.439, 5.907], [0.982, 4.32, 6.75], [3.475, 0.003, 6.749], [3.242, 3.01, 6.749], [3.247, 5.622, 6.749], [0.749, 7.326, 6.749], [0.755, 1.305, 6.749], [2.49, 7.195, 7.503], [4.982, 2.878, 7.503], [4.981, 8.634, 8.183], [2.49, 4.318, 8.183], [1.737, 8.54, 9.006], [4.23, 4.224, 9.006], [4.028, 7.175, 9.006], [4.193, 1.557, 9.006], [1.701, 5.873, 9.005], [1.536, 2.858, 9.006], [2.489, 1.441, 9.96], [-0.004, 5.757, 9.96], [2.487, 7.196, 10.244], [-0.005, 2.88, 10.244], [0.862, 7.069, 11.335], [3.354, 2.752, 11.335], [0.914, 1.537, 11.336], [3.406, 5.854, 11.336], [3.189, 0.033, 11.335], [0.696, 4.349, 11.335], [4.137, 4.33, 12.747], [1.644, 0.014, 12.747], [4.174, 7.204, 12.745], [1.681, 2.888, 12.745], [1.666, 5.738, 12.746], [4.158, 1.421, 12.746], [0.002, 2.88, 13.893], [2.494, 7.196, 13.893], [2.495, 1.441, 13.903], [0.003, 5.757, 13.903], [2.495, 4.319, 13.922], [0.003, 0.003, 13.922], [3.323, 5.759, 15.25], [0.831, 1.442, 15.25], [3.326, 2.88, 15.249], [0.834, 7.197, 15.249], [3.324, 8.634, 15.249], [0.832, 4.317, 15.249], [1.665, 0.002, 16.514], [4.16, 7.198, 16.513], [1.667, 2.881, 16.513], [4.16, 1.44, 16.514], [1.667, 5.756, 16.514], [4.157, 4.319, 16.514], [0.006, 2.88, 17.805], [2.498, 1.441, 17.805], [0.006, 5.758, 17.805], [2.498, 4.319, 17.808], [0.006, 0.002, 17.808], [2.498, 7.197, 17.805], [0.838, 1.441, 19.092], [3.33, 0.003, 19.092], [0.838, 4.319, 19.092], [3.33, 2.88, 19.092], [0.838, 7.197, 19.092], [3.33, 5.758, 19.092], [4.162, 4.319, 20.379], [1.67, 2.88, 20.376], [4.162, 7.197, 20.376], [1.67, 5.758, 20.379], [4.162, 1.442, 20.379], [1.67, 0.002, 20.379], [0.011, 2.88, 21.669], [2.501, 1.443, 21.669], [0.009, 5.759, 21.669], [2.501, 4.318, 21.67], [0.009, 0.001, 21.67], [2.503, 7.197, 21.669]]}}, {"contact_face": "(111)", "contact_strains_percent": [6.6, 6.6], "area_angstrom2": 64.5, "formula": "C35Ga53O90Ti44", "electron_barrier_eV": -0.07, "hole_barrier_eV": 4.69, "interface_energy_J_per_m2": -2.87, "rough_electron_barriers_at_the_semiconductors_upper_and_lower_faces_from_the_field_in_its_middle_eV": [-1.0, 0.86], "depth_of_the_deepest_atom_whose_bonding_differs_from_the_bulks_angstrom": 5.1, "k_mesh": [4, 4, 1], "largest_force_eV_per_angstrom": 0.106, "relaxation_settled": true, "thickest_mixed_layer_angstrom": 1.4, "contact_atoms": 79, "contact_atoms_over_3.6_angstrom_from_the_semiconductors": 46, "structure_from_the_learned_potential": {"lattice_angstrom": [[0.0, 8.633, 0.0], [-7.476, -4.317, 0.0], [1.655, -2.211, 35.848]], "species": ["Ti", "Ti", "Ti", "Ti", "Ti", "Ti", "Ti", "C", "C", "C", "C", "C", "C", "C", "Ti", "Ti", "Ti", "Ti", "Ti", "Ti", "Ti", "O", "O", "O", "O", "O", "O", "O", "O", "O", "Ti", "Ga", "Ga", "Ga", "Ga", "Ga", "O", "O", "O", "O", "O", "O", "O", "O", "O", "Ga", "Ga", "Ga", "Ga", "Ga", "Ga", "O", "O", "O", "O", "O", "O", "O", "O", "O", "Ga", "Ga", "Ga", "Ga", "Ga", "Ga", "O", "O", "O", "O", "O", "O", "O", "O", "O", "Ga", "Ga", "Ga", "Ga", "Ga", "Ga", "O", "O", "O", "O", "O", "O", "O", "O", "O", "Ga", "Ga", "Ga", "Ga", "Ga", "Ga", "O", "O", "O", "O", "O", "O", "O", "O", "O", "Ga", "Ga", "Ga", "Ga", "Ga", "Ga", "O", "O", "O", "O", "O", "O", "O", "O", "O", "Ga", "Ga", "Ga", "Ga", "Ga", "Ga", "O", "O", "O", "O", "O", "O", "O", "O", "O", "Ga", "Ga", "Ga", "Ga", "Ga", "Ga", "O", "O", "O", "O", "O", "O", "O", "O", "O", "Ga", "Ga", "Ga", "Ga", "Ga", "Ga", "Ti", "O", "O", "O", "O", "O", "O", "O", "O", "O", "Ti", "Ti", "Ti", "Ti", "Ti", "Ti", "Ti", "C", "C", "C", "C", "C", "C", "C", "Ti", "Ti", "Ti", "Ti", "Ti", "Ti", "Ti", "C", "C", "C", "C", "C", "C", "C", "Ti", "Ti", "Ti", "Ti", "Ti", "Ti", "Ti", "C", "C", "C", "C", "C", "C", "C", "Ti", "Ti", "Ti", "Ti", "Ti", "Ti", "Ti", "C", "C", "C", "C", "C", "C", "C"], "cartesian_positions_angstrom": [[-0.646, 7.584, -13.271], [-3.814, -0.418, -13.267], [-4.919, 2.658, -13.246], [-1.665, 2.055, -13.194], [-2.771, 5.183, -13.193], [-5.96, -2.853, -13.196], [-7.036, 0.212, -13.178], [-6.711, 2.035, -11.891], [-5.632, -0.98, -11.895], [-3.451, 1.487, -11.86], [-2.406, 6.95, -11.844], [-4.567, 4.527, -11.814], [-0.207, 0.876, -11.809], [-1.335, 3.887, -11.801], [-3.123, 3.306, -10.982], [-6.409, 3.859, -10.947], [-5.07, 0.699, -10.833], [-0.926, 5.859, -10.787], [-7.305, -1.677, -10.716], [-2.071, 0.068, -10.693], [-4.222, -2.106, -10.673], [-3.739, -0.286, -9.801], [-0.736, 7.488, -9.664], [-5.993, -1.879, -9.388], [-5.882, 1.412, -9.179], [-3.295, 2.979, -9.07], [-5.924, 4.226, -9.078], [-0.902, 4.755, -9.073], [-1.328, 1.29, -9.097], [-3.592, 5.739, -9.059], [-5.027, 2.75, -8.359], [-0.163, 0.03, -8.199], [-2.537, 4.53, -8.091], [-5.096, -2.595, -7.789], [-7.4, 1.164, -7.634], [-2.424, 1.521, -7.558], [-6.654, 2.83, -7.024], [-4.203, 1.559, -6.927], [-4.23, 4.28, -6.946], [-6.792, -3.042, -6.859], [-1.542, -0.04, -6.8], [-1.743, 3.081, -6.763], [-1.732, 5.636, -6.718], [-4.207, -1.335, -6.737], [-6.53, -0.119, -6.711], [-0.004, 2.836, -5.896], [-2.544, -1.453, -5.912], [-4.958, 2.922, -5.729], [-5.012, -0.066, -5.507], [-7.528, -4.29, -5.324], [-2.414, 4.34, -5.265], [-3.263, -0.091, -4.568], [-0.794, 1.573, -4.543], [-3.446, 2.929, -4.491], [-5.794, 4.193, -4.529], [-3.249, 5.86, -4.494], [-5.974, -1.482, -4.515], [-0.735, 4.182, -4.463], [-5.72, 1.551, -4.556], [-0.96, 7.188, -4.549], [-2.492, 1.439, -3.657], [-4.984, -2.878, -3.657], [0.0, 5.755, -3.657], [0.0, 2.878, -3.064], [-2.492, -1.439, -3.064], [-4.984, 2.878, -3.064], [-6.72, 0.128, -2.24], [-1.736, 2.75, -2.24], [-6.498, -2.878, -2.24], [-1.736, 0.128, -2.24], [-4.228, -1.567, -2.24], [-1.513, 5.755, -2.24], [-4.228, 4.445, -2.24], [-6.72, 2.75, -2.24], [-4.005, 1.439, -2.24], [-4.984, 0.0, -1.417], [-7.476, -4.316, -1.417], [-2.492, 4.316, -1.417], [-2.492, 1.439, -0.823], [-4.984, 5.755, -0.823], [-7.476, 1.439, -0.823], [-0.757, 1.311, 0.0], [-5.741, -1.311, 0.0], [-0.979, 4.316, 0.0], [-3.249, 5.627, 0.0], [-0.757, 7.322, 0.0], [-3.471, 0.0, 0.0], [-5.741, 1.311, 0.0], [-3.249, 3.006, 0.0], [-5.963, 4.316, 0.0], [0.0, 2.878, 0.823], [-2.492, -1.439, 0.823], [-4.984, 2.878, 0.823], [-4.984, 0.0, 1.417], [-7.476, -4.316, 1.417], [-2.492, 4.316, 1.417], [-4.228, 1.567, 2.24], [-6.72, -0.128, 2.24], [-4.005, -1.439, 2.24], [-6.72, -2.75, 2.24], [-1.736, -0.128, 2.24], [-6.498, 2.878, 2.24], [-1.736, 5.884, 2.24], [-4.228, 4.188, 2.24], [-1.513, 2.878, 2.24], [-2.492, 1.439, 3.064], [-4.984, -2.878, 3.064], [0.0, 5.755, 3.064], [0.0, 2.878, 3.657], [-2.492, -1.439, 3.657], [-4.984, 2.878, 3.657], [-5.756, -1.572, 4.528], [-3.227, 0.119, 4.53], [-5.963, 1.455, 4.528], [-0.767, 7.064, 4.542], [-5.734, 4.438, 4.535], [-0.976, 1.448, 4.541], [-3.254, 2.751, 4.543], [-0.758, 4.44, 4.548], [-3.466, 5.764, 4.543], [-4.978, 0.004, 5.278], [-7.475, -4.317, 5.259], [-2.497, 4.317, 5.309], [-2.465, 1.443, 5.903], [-5.001, -2.893, 5.894], [-0.01, 5.77, 5.898], [-4.184, 1.272, 6.748], [-4.29, -1.327, 6.756], [-6.499, 0.052, 6.774], [-6.748, -2.993, 6.785], [-6.695, 3.005, 6.796], [-4.021, 4.328, 6.804], [-1.712, 2.994, 6.826], [-1.52, -0.027, 6.821], [-1.721, 5.657, 6.831], [-4.934, 2.817, 7.515], [-2.586, -1.44, 7.532], [-7.437, -1.386, 7.545], [-7.469, 4.311, 8.049], [-5.001, -0.02, 8.14], [-2.48, 4.355, 8.176], [-3.423, 2.899, 8.972], [-3.277, -0.203, 8.985], [-5.61, 1.592, 8.995], [-6.036, -1.395, 9.022], [-3.273, 5.898, 9.034], [-0.784, 4.252, 9.08], [-5.912, 4.321, 9.22], [-0.829, 1.424, 9.285], [-0.803, 7.218, 9.332], [-2.624, 1.322, 9.857], [-7.236, 1.415, 9.908], [-5.03, -2.75, 10.045], [-4.743, 2.997, 10.388], [-0.071, 3.054, 10.426], [-2.636, 7.06, 10.434], [-0.025, 8.613, 10.8], [-6.434, 2.78, 11.272], [-6.635, -2.719, 11.276], [-1.852, -0.03, 11.279], [-4.256, 4.543, 11.288], [-3.751, 1.692, 11.312], [-4.326, -1.477, 11.359], [-6.849, 0.261, 11.358], [-1.928, 6.018, 11.868], [-1.324, 2.933, 11.861], [-5.037, -0.166, 12.922], [-3.84, 5.491, 12.949], [-0.822, 4.691, 12.969], [-2.798, 2.317, 13.039], [-1.743, -0.862, 13.152], [-7.226, -2.626, 13.184], [-6.155, 2.984, 13.207], [-4.713, 1.662, 13.995], [-6.743, -0.778, 14.029], [-2.564, 4.167, 14.05], [-3.586, -1.331, 14.059], [-5.702, 4.827, 14.058], [-1.508, 1.084, 14.113], [-0.359, 6.602, 14.128], [-5.354, -1.984, 15.404], [-3.26, 0.459, 15.404], [-6.449, 1.055, 15.409], [-4.297, 3.595, 15.417], [-2.156, 5.995, 15.468], [-1.13, 2.935, 15.487], [-0.05, 8.492, 15.507], [-3.948, 5.402, 16.57], [-5.02, -0.148, 16.566], [-7.162, -2.608, 16.584], [-1.818, -0.77, 16.586], [-6.083, 2.94, 16.574], [-0.748, 4.774, 16.575], [-2.896, 2.33, 16.572], [-6.797, -0.775, 17.82], [-0.385, 6.63, 17.837], [-2.541, 4.164, 17.838], [-4.669, 1.715, 17.806], [-1.477, 1.081, 17.839], [-3.586, -1.379, 17.818], [-5.736, 4.792, 17.831], [-5.378, -1.998, 19.035], [-6.446, 1.086, 19.029], [-1.111, 2.933, 19.04], [-3.24, 0.47, 19.028], [-0.039, 8.485, 19.042], [-2.172, 6.016, 19.034], [-4.312, 3.555, 19.037], [-0.752, 4.773, 20.217], [-1.811, -0.758, 20.234], [-3.965, 5.411, 20.232], [-6.083, 2.935, 20.237], [-2.888, 2.313, 20.243], [-5.017, -0.156, 20.217], [-7.173, -2.615, 20.253], [-6.817, -0.765, 21.492], [-0.389, 6.635, 21.503], [-2.528, 4.17, 21.504], [-4.671, 1.697, 21.489], [-1.461, 1.086, 21.501], [-3.592, -1.38, 21.486], [-5.738, 4.782, 21.506]]}, "structure_relaxed_in_r2scan": {"lattice_angstrom": [[0.0, 8.633, 0.0], [-7.476, -4.317, 0.0], [1.697, -2.262, 35.625]], "species": ["Ti", "Ti", "Ti", "Ti", "Ti", "Ti", "Ti", "C", "C", "C", "C", "C", "C", "C", "Ti", "Ti", "Ti", "Ti", "Ti", "Ti", "Ti", "O", "O", "O", "O", "O", "O", "O", "O", "O", "Ti", "Ga", "Ga", "Ga", "Ga", "Ga", "O", "O", "O", "O", "O", "O", "O", "O", "O", "Ga", "Ga", "Ga", "Ga", "Ga", "Ga", "O", "O", "O", "O", "O", "O", "O", "O", "O", "Ga", "Ga", "Ga", "Ga", "Ga", "Ga", "O", "O", "O", "O", "O", "O", "O", "O", "O", "Ga", "Ga", "Ga", "Ga", "Ga", "Ga", "O", "O", "O", "O", "O", "O", "O", "O", "O", "Ga", "Ga", "Ga", "Ga", "Ga", "Ga", "O", "O", "O", "O", "O", "O", "O", "O", "O", "Ga", "Ga", "Ga", "Ga", "Ga", "Ga", "O", "O", "O", "O", "O", "O", "O", "O", "O", "Ga", "Ga", "Ga", "Ga", "Ga", "Ga", "O", "O", "O", "O", "O", "O", "O", "O", "O", "Ga", "Ga", "Ga", "Ga", "Ga", "Ga", "O", "O", "O", "O", "O", "O", "O", "O", "O", "Ga", "Ga", "Ga", "Ga", "Ga", "Ga", "Ti", "O", "O", "O", "O", "O", "O", "O", "O", "O", "Ti", "Ti", "Ti", "Ti", "Ti", "Ti", "Ti", "C", "C", "C", "C", "C", "C", "C", "Ti", "Ti", "Ti", "Ti", "Ti", "Ti", "Ti", "C", "C", "C", "C", "C", "C", "C", "Ti", "Ti", "Ti", "Ti", "Ti", "Ti", "Ti", "C", "C", "C", "C", "C", "C", "C", "Ti", "Ti", "Ti", "Ti", "Ti", "Ti", "Ti", "C", "C", "C", "C", "C", "C", "C"], "cartesian_positions_angstrom": [[-0.669, 7.633, -13.19], [-3.85, -0.368, -13.179], [-4.939, 2.705, -13.19], [-1.701, 2.09, -13.099], [-2.816, 5.216, -13.095], [-5.994, -2.815, -13.116], [-7.054, 0.243, -13.1], [-6.738, 2.072, -11.824], [-5.663, -0.935, -11.816], [-3.474, 1.497, -11.827], [-2.431, 7.004, -11.778], [-4.593, 4.585, -11.767], [-0.231, 0.907, -11.752], [-1.391, 3.909, -11.7], [-3.235, 3.298, -10.886], [-6.381, 3.871, -10.872], [-5.122, 0.837, -10.751], [-0.949, 5.88, -10.741], [-7.349, -1.656, -10.663], [-2.101, 0.095, -10.666], [-4.283, -1.998, -10.611], [-3.766, -0.239, -9.775], [-0.743, 7.507, -9.642], [-6.0, -1.836, -9.317], [-5.926, 1.349, -9.015], [-3.172, 3.012, -8.952], [-5.962, 4.267, -8.991], [-0.91, 4.797, -9.017], [-1.311, 1.277, -9.033], [-3.631, 5.762, -8.999], [-4.984, 2.783, -8.42], [-0.188, 0.007, -8.152], [-2.526, 4.599, -8.063], [-5.117, -2.59, -7.772], [-7.326, 1.168, -7.641], [-2.424, 1.569, -7.541], [-6.683, 2.861, -6.938], [-4.186, 1.535, -6.872], [-4.19, 4.298, -6.864], [-6.788, -3.042, -6.782], [-1.553, -0.024, -6.739], [-1.719, 3.068, -6.669], [-1.726, 5.638, -6.656], [-4.221, -1.352, -6.679], [-6.545, -0.097, -6.622], [0.003, 2.83, -5.859], [-2.543, -1.454, -5.906], [-4.972, 2.921, -5.754], [-4.994, -0.039, -5.517], [-7.516, -4.305, -5.33], [-2.432, 4.332, -5.274], [-3.267, -0.1, -4.517], [-0.774, 1.552, -4.48], [-3.46, 2.922, -4.452], [-5.789, 4.186, -4.488], [-3.243, 5.858, -4.446], [-5.97, -1.467, -4.463], [-0.763, 4.182, -4.402], [-5.716, 1.562, -4.512], [-0.963, 7.197, -4.494], [-2.492, 1.439, -3.657], [-4.984, -2.878, -3.657], [0.0, 5.755, -3.657], [0.0, 2.878, -3.064], [-2.492, -1.439, -3.064], [-4.984, 2.878, -3.064], [-6.72, 0.128, -2.24], [-1.736, 2.75, -2.24], [-6.498, -2.878, -2.24], [-1.736, 0.128, -2.24], [-4.228, -1.567, -2.24], [-1.513, 5.755, -2.24], [-4.228, 4.445, -2.24], [-6.72, 2.75, -2.24], [-4.005, 1.439, -2.24], [-4.984, 0.0, -1.417], [-7.476, -4.316, -1.417], [-2.492, 4.316, -1.417], [-2.492, 1.439, -0.823], [-4.984, 5.755, -0.823], [-7.476, 1.439, -0.823], [-0.757, 1.311, 0.0], [-5.741, -1.311, 0.0], [-0.979, 4.316, 0.0], [-3.249, 5.627, 0.0], [-0.757, 7.322, 0.0], [-3.471, 0.0, 0.0], [-5.741, 1.311, 0.0], [-3.249, 3.006, 0.0], [-5.963, 4.316, 0.0], [0.0, 2.878, 0.823], [-2.492, -1.439, 0.823], [-4.984, 2.878, 0.823], [-4.984, 0.0, 1.417], [-7.476, -4.316, 1.417], [-2.492, 4.316, 1.417], [-4.228, 1.567, 2.24], [-6.72, -0.128, 2.24], [-4.005, -1.439, 2.24], [-6.72, -2.75, 2.24], [-1.736, -0.128, 2.24], [-6.498, 2.878, 2.24], [-1.736, 5.884, 2.24], [-4.228, 4.188, 2.24], [-1.513, 2.878, 2.24], [-2.492, 1.439, 3.064], [-4.984, -2.878, 3.064], [0.0, 5.755, 3.064], [0.0, 2.878, 3.657], [-2.492, -1.439, 3.657], [-4.984, 2.878, 3.657], [-5.75, -1.571, 4.494], [-3.234, 0.123, 4.494], [-5.968, 1.448, 4.493], [-0.761, 7.064, 4.507], [-5.74, 4.444, 4.501], [-0.981, 1.44, 4.505], [-3.248, 2.753, 4.504], [-0.762, 4.446, 4.508], [-3.47, 5.758, 4.505], [-4.98, 0.005, 5.286], [-7.477, -4.319, 5.266], [-2.498, 4.318, 5.313], [-2.47, 1.444, 5.906], [-5.005, -2.889, 5.9], [-0.007, 5.765, 5.902], [-4.2, 1.29, 6.699], [-4.274, -1.32, 6.714], [-6.502, 0.028, 6.728], [-6.758, -2.989, 6.746], [-6.696, 3.013, 6.754], [-4.021, 4.326, 6.76], [-1.716, 3.004, 6.773], [-1.514, -0.034, 6.778], [-1.729, 5.657, 6.782], [-4.938, 2.829, 7.528], [-2.58, -1.441, 7.54], [-7.454, -1.39, 7.564], [-7.469, 4.314, 8.043], [-5.003, -0.023, 8.134], [-2.482, 4.361, 8.174], [-3.429, 2.9, 8.929], [-3.273, -0.185, 8.931], [-5.625, 1.584, 8.936], [-6.032, -1.402, 8.975], [-3.256, 5.913, 8.99], [-0.774, 4.245, 9.028], [-5.88, 4.32, 9.147], [-0.835, 1.452, 9.205], [-0.804, 7.206, 9.277], [-2.612, 1.309, 9.854], [-7.22, 1.43, 9.903], [-5.047, -2.736, 10.04], [-4.71, 3.019, 10.387], [-0.105, 3.069, 10.43], [-2.64, 7.047, 10.436], [-0.016, 8.609, 10.768], [-6.412, 2.785, 11.225], [-6.658, -2.707, 11.237], [-1.846, -0.024, 11.23], [-4.256, 4.582, 11.231], [-3.754, 1.69, 11.267], [-4.326, -1.454, 11.303], [-6.856, 0.263, 11.315], [-1.92, 6.038, 11.859], [-1.356, 2.95, 11.83], [-5.038, -0.17, 12.913], [-3.82, 5.489, 12.956], [-0.824, 4.702, 12.986], [-2.795, 2.309, 13.029], [-1.734, -0.852, 13.132], [-7.203, -2.652, 13.174], [-6.166, 2.986, 13.185], [-4.707, 1.664, 13.96], [-6.748, -0.773, 13.996], [-2.547, 4.162, 14.041], [-3.576, -1.347, 14.036], [-5.7, 4.815, 14.036], [-1.49, 1.093, 14.079], [-0.364, 6.611, 14.106], [-5.338, -1.982, 15.366], [-3.266, 0.458, 15.368], [-6.437, 1.05, 15.374], [-4.279, 3.592, 15.373], [-2.166, 5.997, 15.439], [-1.125, 2.942, 15.448], [-0.042, 8.48, 15.48], [-3.944, 5.402, 16.519], [-5.016, -0.149, 16.507], [-7.155, -2.611, 16.519], [-1.818, -0.775, 16.524], [-6.078, 2.936, 16.516], [-0.741, 4.771, 16.516], [-2.891, 2.318, 16.515], [-6.784, -0.777, 17.751], [-0.375, 6.617, 17.77], [-2.537, 4.164, 17.771], [-4.66, 1.71, 17.735], [-1.474, 1.085, 17.772], [-3.589, -1.383, 17.752], [-5.72, 4.796, 17.759], [-5.372, -2.002, 18.946], [-6.44, 1.076, 18.939], [-1.108, 2.929, 18.956], [-3.232, 0.462, 18.944], [-0.032, 8.477, 18.954], [-2.161, 6.009, 18.95], [-4.303, 3.553, 18.953], [-0.743, 4.761, 20.11], [-1.8, -0.772, 20.116], [-3.954, 5.398, 20.125], [-6.074, 2.94, 20.12], [-2.877, 2.314, 20.127], [-5.016, -0.16, 20.103], [-7.158, -2.619, 20.146], [-6.805, -0.779, 21.379], [-0.374, 6.623, 21.386], [-2.519, 4.16, 21.391], [-4.66, 1.69, 21.372], [-1.452, 1.081, 21.383], [-3.587, -1.398, 21.37], [-5.728, 4.779, 21.385]]}}, {"contact_face": "(111)", "contact_strains_percent": [6.6, 6.6], "area_angstrom2": 64.5, "formula": "C34Ga53O90Ti43", "electron_barrier_eV": 0.22, "hole_barrier_eV": 4.4, "interface_energy_J_per_m2": -2.81, "k_mesh": [4, 4, 1], "largest_force_eV_per_angstrom": 0.074, "relaxation_settled": true, "thickest_mixed_layer_angstrom": 1.1, "contact_atoms": 77, "contact_atoms_over_3.6_angstrom_from_the_semiconductors": 48, "structure_from_the_learned_potential": {"lattice_angstrom": [[0.0, 8.633, 0.0], [-7.476, -4.317, 0.0], [1.094, -3.089, 35.618]], "species": ["Ti", "Ti", "Ti", "Ti", "Ti", "Ti", "Ti", "C", "C", "C", "C", "C", "C", "C", "Ti", "Ti", "Ti", "Ti", "Ti", "Ti", "Ti", "O", "O", "O", "O", "O", "O", "O", "O", "O", "Ti", "Ga", "Ga", "Ga", "Ga", "Ga", "O", "O", "O", "O", "O", "O", "O", "O", "O", "Ga", "Ga", "Ga", "Ga", "Ga", "Ga", "O", "O", "O", "O", "O", "O", "O", "O", "O", "Ga", "Ga", "Ga", "Ga", "Ga", "Ga", "O", "O", "O", "O", "O", "O", "O", "O", "O", "Ga", "Ga", "Ga", "Ga", "Ga", "Ga", "O", "O", "O", "O", "O", "O", "O", "O", "O", "Ga", "Ga", "Ga", "Ga", "Ga", "Ga", "O", "O", "O", "O", "O", "O", "O", "O", "O", "Ga", "Ga", "Ga", "Ga", "Ga", "Ga", "O", "O", "O", "O", "O", "O", "O", "O", "O", "Ga", "Ga", "Ga", "Ga", "Ga", "Ga", "O", "O", "O", "O", "O", "O", "O", "O", "O", "Ga", "Ga", "Ga", "Ga", "Ga", "Ga", "O", "O", "O", "O", "O", "O", "O", "O", "O", "Ga", "Ga", "Ga", "Ga", "Ga", "Ga", "O", "O", "O", "O", "O", "O", "O", "O", "O", "Ti", "Ti", "Ti", "Ti", "Ti", "Ti", "Ti", "C", "C", "C", "C", "C", "C", "Ti", "Ti", "Ti", "Ti", "Ti", "Ti", "Ti", "C", "C", "C", "C", "C", "C", "C", "Ti", "Ti", "Ti", "Ti", "Ti", "Ti", "Ti", "C", "C", "C", "C", "C", "C", "C", "Ti", "Ti", "Ti", "Ti", "Ti", "Ti", "Ti", "C", "C", "C", "C", "C", "C", "C"], "cartesian_positions_angstrom": [[-4.443, -1.723, -15.443], [-0.146, 3.202, -15.419], [-2.304, 0.675, -15.388], [-1.239, 6.31, -15.389], [-3.395, 3.804, -15.385], [-6.568, 4.39, -15.332], [-5.512, 1.356, -15.331], [-2.666, -1.104, -14.1], [-6.925, 2.539, -14.084], [-4.866, 5.036, -14.045], [-5.877, -0.449, -13.995], [-3.692, 1.96, -13.982], [-1.602, 4.394, -13.97], [-0.49, 1.277, -13.947], [-1.908, 2.522, -13.128], [-3.176, 5.759, -13.045], [-7.345, 0.718, -13.027], [-6.124, -2.265, -12.995], [-3.956, -0.03, -12.932], [-5.093, 3.176, -12.877], [-0.788, 8.07, -12.864], [-4.337, -1.666, -11.886], [-1.661, 6.266, -11.677], [-6.722, 3.451, -11.676], [-3.768, 4.429, -11.57], [-2.328, 0.156, -11.554], [-4.736, 1.837, -11.323], [-7.413, 0.043, -11.314], [-1.826, 2.725, -11.232], [-6.582, -2.586, -11.206], [-1.855, 4.6, -10.761], [-4.883, 5.628, -10.352], [-3.113, 1.606, -10.364], [-6.096, 2.671, -10.078], [-2.227, -1.196, -10.052], [-7.402, -1.553, -9.837], [-3.094, 5.74, -9.475], [-0.576, 7.19, -9.193], [-5.707, 4.335, -9.154], [-3.294, 0.101, -9.138], [-0.956, 4.274, -9.079], [-5.607, -1.665, -8.973], [-0.916, 1.434, -8.952], [-6.045, 1.261, -8.928], [-3.268, 2.743, -8.888], [-4.944, -0.011, -8.133], [-7.456, -4.278, -8.135], [-2.572, 4.28, -8.023], [-7.465, 1.415, -7.673], [-2.445, 1.484, -7.598], [-5.084, -2.816, -7.424], [-1.723, 5.662, -6.862], [-4.175, -1.316, -6.782], [-4.062, 4.381, -6.786], [-6.727, 3.012, -6.798], [-1.528, 0.002, -6.779], [-6.517, -0.046, -6.766], [-4.205, 1.283, -6.739], [-6.766, -2.999, -6.711], [-1.772, 3.034, -6.653], [-0.02, 2.911, -5.866], [-2.456, -1.438, -5.918], [-5.01, 2.852, -5.935], [-4.972, 0.013, -5.3], [-7.485, -4.321, -5.295], [-2.495, 4.297, -5.231], [-3.238, -0.137, -4.5], [-0.76, 1.572, -4.493], [-3.499, 2.868, -4.506], [-5.737, 4.192, -4.523], [-3.248, 5.879, -4.529], [-5.947, -1.44, -4.514], [-0.756, 4.202, -4.483], [-5.755, 1.571, -4.516], [-0.978, 7.18, -4.521], [-2.492, 1.439, -3.657], [-4.984, -2.878, -3.657], [0.0, 5.755, -3.657], [0.0, 2.878, -3.064], [-2.492, -1.439, -3.064], [-4.984, 2.878, -3.064], [-6.72, 0.128, -2.24], [-1.736, 2.75, -2.24], [-6.498, -2.878, -2.24], [-1.736, 0.128, -2.24], [-4.228, -1.567, -2.24], [-1.513, 5.755, -2.24], [-4.228, 4.445, -2.24], [-6.72, 2.75, -2.24], [-4.005, 1.439, -2.24], [-4.984, 0.0, -1.417], [-7.476, -4.316, -1.417], [-2.492, 4.316, -1.417], [-2.492, 1.439, -0.823], [-4.984, 5.755, -0.823], [-7.476, 1.439, -0.823], [-0.757, 1.311, 0.0], [-5.741, -1.311, 0.0], [-0.979, 4.316, 0.0], [-3.249, 5.627, 0.0], [-0.757, 7.322, 0.0], [-3.471, 0.0, 0.0], [-5.741, 1.311, 0.0], [-3.249, 3.006, 0.0], [-5.963, 4.316, 0.0], [0.0, 2.878, 0.823], [-2.492, -1.439, 0.823], [-4.984, 2.878, 0.823], [-4.984, 0.0, 1.417], [-7.476, -4.316, 1.417], [-2.492, 4.316, 1.417], [-4.228, 1.567, 2.24], [-6.72, -0.128, 2.24], [-4.005, -1.439, 2.24], [-6.72, -2.75, 2.24], [-1.736, -0.128, 2.24], [-6.498, 2.878, 2.24], [-1.736, 5.884, 2.24], [-4.228, 4.188, 2.24], [-1.513, 2.878, 2.24], [-2.492, 1.439, 3.064], [-4.984, -2.878, 3.064], [0.0, 5.755, 3.064], [0.0, 2.878, 3.657], [-2.492, -1.439, 3.657], [-4.984, 2.878, 3.657], [-5.753, -1.591, 4.498], [-3.249, 0.137, 4.521], [-5.952, 1.444, 4.531], [-0.756, 7.054, 4.551], [-5.734, 4.427, 4.531], [-0.992, 1.456, 4.493], [-3.265, 2.758, 4.534], [-0.733, 4.457, 4.524], [-3.462, 5.752, 4.521], [-5.0, -0.025, 5.263], [-7.482, -4.288, 5.262], [-2.472, 4.318, 5.242], [-2.504, 1.467, 5.904], [-5.008, -2.901, 5.912], [0.036, 5.741, 5.942], [-1.489, -0.006, 6.68], [-4.215, -1.331, 6.676], [-1.678, 2.988, 6.73], [-6.709, -3.03, 6.769], [-6.5, -0.01, 6.792], [-4.206, 1.354, 6.837], [-1.755, 5.628, 6.834], [-6.682, 2.937, 6.871], [-4.042, 4.354, 6.855], [-2.472, -1.395, 7.434], [-4.979, 2.894, 7.735], [-7.406, -1.484, 7.758], [-4.918, -0.009, 8.044], [-2.464, 4.179, 7.998], [-0.068, 8.575, 8.07], [-3.211, -0.395, 8.878], [-0.728, 1.464, 8.954], [-5.866, -1.338, 9.003], [-3.564, 3.085, 9.069], [-0.908, 4.119, 9.065], [-0.925, 7.14, 9.133], [-6.016, 4.059, 9.22], [-5.482, 1.33, 9.419], [-3.114, 5.623, 10.123], [-2.487, -1.124, 10.486], [-4.935, 4.921, 10.528], [-6.918, 2.564, 10.551], [-3.838, 1.95, 10.635], [-5.853, -0.42, 10.695], [-1.561, 4.433, 10.741], [-0.516, 1.407, 10.793], [-4.058, 0.03, 11.64], [-6.145, -2.396, 11.659], [-1.966, 2.609, 11.667], [-0.846, -0.468, 11.682], [-5.096, 3.187, 11.696], [-7.305, 0.768, 11.687], [-2.304, 0.654, 13.018], [-6.519, 4.448, 13.038], [-5.507, 1.357, 13.07], [-1.056, 6.362, 13.087], [-4.529, -1.654, 13.079], [-0.177, 3.22, 13.076], [-3.387, 3.641, 13.11], [-2.646, -1.146, 14.132], [-1.588, 4.438, 14.125], [-0.502, 1.346, 14.18], [-4.751, 5.046, 14.142], [-3.713, 1.942, 14.189], [-6.899, 2.58, 14.194], [-5.841, -0.512, 14.182], [-6.218, -2.372, 15.451], [-5.142, 3.2, 15.467], [-4.056, 0.111, 15.46], [-0.849, 8.157, 15.453], [-7.262, 0.716, 15.466], [-2.991, 5.657, 15.376], [-1.905, 2.54, 15.449], [-4.418, -1.744, 16.636], [-3.348, 3.803, 16.63], [-2.279, 0.717, 16.632], [-6.553, 4.424, 16.628], [-5.485, 1.336, 16.644], [-1.212, 6.269, 16.63], [-0.147, 3.187, 16.635], [-0.504, 1.343, 17.859], [-6.907, 2.564, 17.858], [-5.832, -0.522, 17.853], [-2.63, -1.148, 17.844], [-1.581, 4.416, 17.816], [-4.763, 5.061, 17.832], [-3.712, 1.958, 17.846], [-6.2, -2.376, 19.094], [-5.138, 3.197, 19.1], [-4.05, 0.097, 19.105], [-0.846, 8.118, 19.108], [-7.268, 0.713, 19.095], [-2.988, 5.656, 19.085], [-1.932, 2.562, 19.088]]}, "structure_relaxed_in_r2scan": {"lattice_angstrom": [[0.0, 8.633, 0.0], [-7.476, -4.317, 0.0], [1.081, -3.072, 35.411]], "species": ["Ti", "Ti", "Ti", "Ti", "Ti", "Ti", "Ti", "C", "C", "C", "C", "C", "C", "C", "Ti", "Ti", "Ti", "Ti", "Ti", "Ti", "Ti", "O", "O", "O", "O", "O", "O", "O", "O", "O", "Ti", "Ga", "Ga", "Ga", "Ga", "Ga", "O", "O", "O", "O", "O", "O", "O", "O", "O", "Ga", "Ga", "Ga", "Ga", "Ga", "Ga", "O", "O", "O", "O", "O", "O", "O", "O", "O", "Ga", "Ga", "Ga", "Ga", "Ga", "Ga", "O", "O", "O", "O", "O", "O", "O", "O", "O", "Ga", "Ga", "Ga", "Ga", "Ga", "Ga", "O", "O", "O", "O", "O", "O", "O", "O", "O", "Ga", "Ga", "Ga", "Ga", "Ga", "Ga", "O", "O", "O", "O", "O", "O", "O", "O", "O", "Ga", "Ga", "Ga", "Ga", "Ga", "Ga", "O", "O", "O", "O", "O", "O", "O", "O", "O", "Ga", "Ga", "Ga", "Ga", "Ga", "Ga", "O", "O", "O", "O", "O", "O", "O", "O", "O", "Ga", "Ga", "Ga", "Ga", "Ga", "Ga", "O", "O", "O", "O", "O", "O", "O", "O", "O", "Ga", "Ga", "Ga", "Ga", "Ga", "Ga", "O", "O", "O", "O", "O", "O", "O", "O", "O", "Ti", "Ti", "Ti", "Ti", "Ti", "Ti", "Ti", "C", "C", "C", "C", "C", "C", "Ti", "Ti", "Ti", "Ti", "Ti", "Ti", "Ti", "C", "C", "C", "C", "C", "C", "C", "Ti", "Ti", "Ti", "Ti", "Ti", "Ti", "Ti", "C", "C", "C", "C", "C", "C", "C", "Ti", "Ti", "Ti", "Ti", "Ti", "Ti", "Ti", "C", "C", "C", "C", "C", "C", "C"], "cartesian_positions_angstrom": [[-4.415, -1.742, -15.401], [-0.114, 3.163, -15.363], [-2.282, 0.652, -15.341], [-1.235, 6.273, -15.324], [-3.38, 3.757, -15.33], [-6.547, 4.372, -15.305], [-5.492, 1.32, -15.305], [-2.633, -1.134, -14.058], [-6.892, 2.514, -14.023], [-4.846, 4.995, -14.005], [-5.857, -0.494, -13.964], [-3.666, 1.931, -13.935], [-1.578, 4.376, -13.94], [-0.484, 1.257, -13.899], [-1.894, 2.506, -13.083], [-3.162, 5.727, -13.026], [-7.31, 0.67, -13.008], [-6.103, -2.309, -12.991], [-3.94, -0.057, -12.926], [-5.149, 3.136, -12.884], [-0.78, 8.02, -12.869], [-4.317, -1.692, -11.87], [-1.647, 6.288, -11.607], [-6.688, 3.459, -11.614], [-3.742, 4.451, -11.489], [-2.344, 0.152, -11.483], [-4.719, 1.844, -11.262], [-7.412, 0.021, -11.261], [-1.796, 2.728, -11.168], [-6.563, -2.595, -11.17], [-1.866, 4.63, -10.744], [-4.871, 5.668, -10.362], [-3.096, 1.607, -10.352], [-6.016, 2.698, -10.057], [-2.224, -1.184, -10.03], [-7.42, -1.529, -9.885], [-3.11, 5.761, -9.4], [-0.59, 7.201, -9.117], [-5.682, 4.383, -9.073], [-3.27, 0.125, -9.056], [-0.946, 4.304, -9.018], [-5.617, -1.624, -8.953], [-0.895, 1.466, -8.903], [-6.025, 1.308, -8.88], [-3.274, 2.741, -8.85], [-4.951, -0.005, -8.127], [-7.447, -4.261, -8.124], [-2.574, 4.278, -8.018], [-7.496, 1.42, -7.702], [-2.443, 1.476, -7.603], [-5.08, -2.834, -7.477], [-1.73, 5.651, -6.802], [-4.195, -1.33, -6.749], [-4.052, 4.385, -6.745], [-6.736, 3.014, -6.752], [-1.526, 0.013, -6.731], [-6.523, -0.023, -6.728], [-4.202, 1.281, -6.699], [-6.741, -2.998, -6.675], [-1.774, 3.025, -6.626], [-0.018, 2.908, -5.878], [-2.469, -1.434, -5.919], [-5.01, 2.853, -5.945], [-4.983, 0.013, -5.308], [-7.483, -4.325, -5.301], [-2.493, 4.305, -5.244], [-3.248, -0.138, -4.474], [-0.754, 1.567, -4.466], [-3.494, 2.878, -4.477], [-5.74, 4.189, -4.49], [-3.245, 5.879, -4.492], [-5.954, -1.434, -4.481], [-0.76, 4.197, -4.457], [-5.75, 1.572, -4.485], [-0.984, 7.186, -4.488], [-2.492, 1.439, -3.657], [-4.984, -2.878, -3.657], [0.0, 5.755, -3.657], [0.0, 2.878, -3.064], [-2.492, -1.439, -3.064], [-4.984, 2.878, -3.064], [-6.72, 0.128, -2.24], [-1.736, 2.75, -2.24], [-6.498, -2.878, -2.24], [-1.736, 0.128, -2.24], [-4.228, -1.567, -2.24], [-1.513, 5.755, -2.24], [-4.228, 4.445, -2.24], [-6.72, 2.75, -2.24], [-4.005, 1.439, -2.24], [-4.984, 0.0, -1.417], [-7.476, -4.316, -1.417], [-2.492, 4.316, -1.417], [-2.492, 1.439, -0.823], [-4.984, 5.755, -0.823], [-7.476, 1.439, -0.823], [-0.757, 1.311, 0.0], [-5.741, -1.311, 0.0], [-0.979, 4.316, 0.0], [-3.249, 5.627, 0.0], [-0.757, 7.322, 0.0], [-3.471, 0.0, 0.0], [-5.741, 1.311, 0.0], [-3.249, 3.006, 0.0], [-5.963, 4.316, 0.0], [0.0, 2.878, 0.823], [-2.492, -1.439, 0.823], [-4.984, 2.878, 0.823], [-4.984, 0.0, 1.417], [-7.476, -4.316, 1.417], [-2.492, 4.316, 1.417], [-4.228, 1.567, 2.24], [-6.72, -0.128, 2.24], [-4.005, -1.439, 2.24], [-6.72, -2.75, 2.24], [-1.736, -0.128, 2.24], [-6.498, 2.878, 2.24], [-1.736, 5.884, 2.24], [-4.228, 4.188, 2.24], [-1.513, 2.878, 2.24], [-2.492, 1.439, 3.064], [-4.984, -2.878, 3.064], [0.0, 5.755, 3.064], [0.0, 2.878, 3.657], [-2.492, -1.439, 3.657], [-4.984, 2.878, 3.657], [-5.745, -1.574, 4.464], [-3.254, 0.144, 4.476], [-5.96, 1.44, 4.483], [-0.751, 7.063, 4.502], [-5.739, 4.439, 4.486], [-0.99, 1.455, 4.461], [-3.261, 2.761, 4.499], [-0.753, 4.458, 4.49], [-3.466, 5.744, 4.477], [-4.996, -0.009, 5.275], [-7.478, -4.285, 5.268], [-2.486, 4.321, 5.289], [-2.503, 1.479, 5.919], [-5.007, -2.878, 5.918], [0.016, 5.739, 5.939], [-1.495, 0.005, 6.64], [-4.185, -1.325, 6.648], [-1.72, 3.022, 6.718], [-6.723, -3.007, 6.72], [-6.505, -0.006, 6.745], [-4.236, 1.343, 6.771], [-1.773, 5.644, 6.777], [-6.684, 2.955, 6.793], [-4.048, 4.355, 6.805], [-2.436, -1.375, 7.499], [-4.99, 2.889, 7.711], [-7.447, -1.448, 7.776], [-4.912, -0.027, 8.032], [-2.507, 4.266, 8.062], [-0.048, 8.595, 8.045], [-3.234, -0.351, 8.873], [-0.719, 1.462, 8.917], [-5.882, -1.354, 8.939], [-3.583, 3.029, 9.005], [-0.909, 4.123, 9.029], [-0.967, 7.168, 9.017], [-6.005, 4.006, 9.158], [-5.491, 1.299, 9.392], [-3.113, 5.571, 9.744], [-2.441, -1.224, 10.448], [-4.834, 4.878, 10.471], [-6.885, 2.516, 10.525], [-3.811, 1.915, 10.604], [-5.821, -0.458, 10.662], [-1.593, 4.469, 10.739], [-0.489, 1.384, 10.758], [-4.05, 0.014, 11.611], [-6.122, -2.415, 11.599], [-1.956, 2.552, 11.616], [-0.805, -0.486, 11.614], [-5.116, 3.118, 11.655], [-7.249, 0.712, 11.65], [-2.302, 0.644, 12.967], [-6.505, 4.388, 12.992], [-5.496, 1.339, 13.014], [-1.084, 6.311, 12.997], [-4.47, -1.702, 12.996], [-0.131, 3.201, 13.019], [-3.386, 3.645, 13.011], [-2.624, -1.17, 14.054], [-1.578, 4.408, 14.047], [-0.486, 1.315, 14.1], [-4.751, 5.017, 14.066], [-3.694, 1.92, 14.12], [-6.894, 2.556, 14.119], [-5.825, -0.543, 14.111], [-6.202, -2.388, 15.359], [-5.128, 3.162, 15.385], [-4.059, 0.096, 15.374], [-0.833, 8.123, 15.369], [-7.239, 0.696, 15.374], [-2.975, 5.628, 15.298], [-1.904, 2.516, 15.359], [-4.403, -1.768, 16.529], [-3.339, 3.785, 16.525], [-2.272, 0.691, 16.526], [-6.536, 4.402, 16.527], [-5.477, 1.316, 16.538], [-1.201, 6.252, 16.529], [-0.142, 3.172, 16.528], [-0.49, 1.327, 17.747], [-6.904, 2.536, 17.732], [-5.832, -0.541, 17.737], [-2.628, -1.16, 17.711], [-1.556, 4.396, 17.687], [-4.759, 5.045, 17.698], [-3.693, 1.932, 17.73], [-6.186, -2.387, 18.956], [-5.126, 3.176, 18.971], [-4.049, 0.083, 18.969], [-0.839, 8.105, 18.981], [-7.254, 0.706, 18.959], [-2.982, 5.643, 18.956], [-1.922, 2.546, 18.959]]}}], "notes_on_the_results": {"notes": ["in cells 2 and 3 one or more of the contact's atoms have at least four O neighbours, as in their oxide, which the mixed layer's thickness can miss; the barrier is that of this reacted interface", "in cells 1, 2 and 3 the two interfaces together hold much more O than the semiconductor's formula gives, as the search could add and remove atoms; a real contact with less O to draw on could have another barrier", "at electron barriers under 0.27 eV the Fermi level is inside r²SCAN's own conduction band, whose electrons may hold the barrier up", "a negative interface energy may mean that the two crystals gain by reacting, or may come from where a free chemical potential was put in its range. The barrier is that of the arrangements found, and another search could give a different one", "the search could add or remove atoms at the chemical potentials given, as if from a reservoir, and the interface energy includes what that gained; had the two crystals been their only source, with pure elements left over, the same cells would give 0.43 J/m², or less if those elements reacted in turn"]}, "run_times": ["structure search with the learned potential PET-MAD, 3 runs (162 to 222 atoms): 997 to 1,120 s each on 16 vCPUs (AMD EPYC).", "r²SCAN relaxation in our DFT code, 3 runs (162 to 222 atoms): 280 to 854 s each on 16 vCPUs (Intel Xeon).", "r²SCAN single point in our DFT code (162 atoms): 887 s on 16 vCPUs (Intel Xeon).", "r²SCAN single point in our DFT code, 2 runs (220 to 222 atoms): 336 to 431 s each on 16 vCPUs (Intel Xeon)."]}